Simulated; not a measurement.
{"formula": "ZrRu2IrB", "space_group": "P4/mmm", "property": "optical response and colour of a metal", "method": {"name": "r²SCAN", "program": "dft", "known_error": "In our tests on 21 metals, its reflectance near 633 nm missed the measured one by 4 percentage points in the median, but by 19 to 28 in copper, TiN and AuAl₂, and in an earlier test by 38 in VN."}, "notes": ["The spectrum is that of independent particles, without local fields or spin–orbit coupling. The free electrons' damping isn't calculated, but taken as 0.1 eV. The transitions between bands are smeared by 0.1 eV, and their lifetimes, which would smooth peaks and dips, are left out.", "A reflectance is a flat surface's at normal incidence, and the colour is that of its mirror reflection in daylight. They and ε are means over polarisations. The film is free-standing and has that mean ε, and the sunlight is AM1.5G. The sphere is far smaller than the wavelength, and a value for a range is a mean over photon energy.", "The lowest plasmon is taken as the first energy at which ε₁ rises through zero with an ε₂ under 2, or under 5 if that zero is sharp. The strongest peak of energy loss can lie far higher. Over 8 eV ε₁ often grazes zero, so the plasmon can be many eV wide, and another zero could have counted. Its energy hasn't been tested against measurement."], "structure": {"cell": {"a": 4.125, "c": 4.08}, "sites": [["Zr", "1a", 0, 0, 0], ["Ru", "2e", 0, 0.5, 0.5], ["Ir", "1c", 0.5, 0.5, 0], ["B", "1d", 0.5, 0.5, 0.5]], "relaxed_in": "r²SCAN", "starting_structure": "a calculated one from the Alexandria database"}, "values": {"unscreened_plasma_energy_of_free_electrons_eV": 4.09, "least_unscreened_plasma_energy_over_polarisations_eV": 3.67, "polarisation_of_plasmon_and_onset": "across c", "lowest_plasmon_eV": 13.92, "interband_onset_eV": null, "reflectance_percent": {"450 nm": 56, "550 nm": 46, "633 nm": 46, "650 nm": 46}, "permittivity_at_633_nm": {"ε1": 18, "ε2": 15}, "interband_ε2": {"0.5 eV": 20, "0.75 eV": 20, "1 eV": 20, "1.25 eV": 13, "1.5 eV": 10, "2 eV": 15, "3 eV": 36, "5 eV": 12}, "colour_CIELAB": {"L*": 74, "a*": 2, "b*": -8, "C*": 8}, "sunlight_absorbed_by_an_opaque_piece_percent": 51, "daylight_through_a_10_nm_film_percent": 23, "width_of_hyperbolic_range_eV": 0.0, "absorption_of_a_small_sphere_in_water_um2_per_um3": {"400 to 700 nm": 5.0, "700 to 1350 nm": 4.9}, "mean_interband_ε2_from_800_to_2500_nm": 17}, "ground_state": {"method": "r²SCAN", "program": "dft", "energy_above_hull_meV_per_atom": 0, "magnetic_order": "none"}, "notes_on_the_results": {"notes": ["The free electrons' plasma energy is 4.09 eV (4.3 across c and 3.7 along c). The plasmon is given for light polarised across c, where the crystal conducts best. That polarisation's ε₁ first rises through zero at 1.05 eV, but with an ε₂ of 18 that is too damped to count as a plasmon. The lowest zero that is sharp, or has little loss, is the plasmon at 13.92 eV.", "Up to 8 eV, the mean ε₂ of the transitions between bands has local peaks of 23 at 0.9 eV and 38 at 3.2 eV. For light polarised across c, the ε₂ of the transitions between bands is already over 1 at 0.3 eV, the lowest energy that is looked at, so no onset is given. A clear window, in which it stays under 1 just above the plasmon, is looked for only where the plasmon lies under 5 eV.", "Between 0.5 and 5 eV, a small sphere of it in water absorbs with its most prominent peak at 1.24 eV, where its cross-section for each volume is 6.6 μm² per μm³ and ε is 4.9 + 13i for the polarisation that absorbs most. By 5 eV that cross-section has risen further, to 45. The sphere's plasmon needs ε₁ near −3.5 and a small ε₂.", "From 0.57 eV to 1.04 eV, ε₁ is negative for one polarisation and positive for another, and that is the widest of several such stretches. But to count as hyperbolic it has to be larger in size than ε₂ in both, and no such range is 0.05 eV wide. Within that stretch it comes nearest at 0.62 eV, where ε is −19 + 32i across c and 8.1 + 14i along c."]}, "run_times": {"this_property": ["r²SCAN single point with independent-particle optics (5 atoms, 864 k-points, 76 bands, k·p interpolation between the k-points): 40 s on 4 vCPUs (AMD EPYC)."]}}